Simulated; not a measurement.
{"formula": "LaMg", "space_group": "Pm-3m", "property": "relaxed structure and ground state", "method": {"name": "PBE", "program": "dft", "in_general": "The crystal is relaxed with density functional theory in a plane-wave PAW code, using PBE, a GGA functional, with spin. DFT starts from a learned potential's guess (PET-MAD or PET-OMat) where that lies near the starting structure, and from the starting structure too where the guess goes far. A few collinear magnetic orders are tried wherever a moment survives, and the relaxation keeps the starting symmetry unless such an order lowers it. All this is at 0 K, for perfectly ordered crystals, without zero-point energy, spin–orbit coupling, a Hubbard U or long-range dispersion forces."}, "structure": {"cell": {"a": 3.967}, "sites": [["La", "1a", 0, 0, 0], ["Mg", "1b", 0.5, 0.5, 0.5]], "relaxed_in": "PBE", "starting_structure": "a measured one from the Crystallography Open Database", "before_relaxation": {"space_group": "Pm-3m", "cell": {"a": 3.97}, "sites": [["La", "1a", 0, 0, 0], ["Mg", "1b", 0.5, 0.5, 0.5]]}}, "values": {"volume_Å3_per_atom": 31.22, "density_g_per_cm3": 4.34, "formation_energy_eV_per_atom": -0.116, "band_gap_eV": 0.0, "magnetic_order": "none"}, "measured": ["Measured at an unlisted temperature: a = 3.970 Å (Iandelli and Palenzona, Journal of the Less-Common Metals 9, 1, 1965; COD 1523871). The relaxed volume is 0.2% smaller."], "notes_on_the_results": {"notes": ["Relaxed LaMg: space group Pm-3m, 2 atoms in the primitive cell, 31.22 Å³ per atom, 4.34 g/cm³", "Neighbours: La has 8 Mg at 3.44 Å and 6 La at 3.97 Å. Mg has 8 La at 3.44 Å [cube]. The shortest Mg–Mg distance is 3.97 Å.", "Formation energy: −0.116 eV per atom, from double hcp La (space group P6_3/mmc) and hcp Mg (space group P6_3/mmc).", "Magnetism: no moments. No lower state came from starting with parallel or opposed spins.", "Band gap (PBE): none, so it is a metal. The density of states at the Fermi level, averaged over about 0.1 eV, is 1.11 per eV per atom."]}, "run_times": {"this_calculation": ["PBE single point, 8 runs: from 3 s (2 atoms, 128 k-points, spin-polarised) to 5 s (4 atoms, 432 k-points, spin-polarised, light settings) on 4 vCPUs, summing to 30 s.", "PBE relaxation, 2 runs (2 atoms): 4 s (3,456 k-points, 2 steps) and 6 s (1,458 k-points, 4 steps) on 4 vCPUs.", "PBE single point with band energies (2 atoms, 686 k-points, bands at 140 k-points): 5 s on 4 vCPUs (Intel Xeon).", "Together these used 3.0 vCPU-minutes."]}}